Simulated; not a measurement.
{"guest": "Ge", "face": "CsCl-type RuSi(110)", "about": "Ge in place of Ru, from the face inwards. That bears on whether it gathers at the face of a growing film of RuSi, or is buried in it. The face was cut from the crystal with a = 2.93 Å, with Ru and Si outermost.", "method": "Plane-wave PAW DFT in VASP 6.6.1, with its usual datasets at 450 eV. rev-vdW-DF2 made the structures, from the proposals of the learned potential PET-MAD. RPBE, BEEF-vdW and r²SCAN+rVV10 are single points on those, with all lengths scaled to each one's own lattice. The face is an ideal one, in a small cell with no other defect, and energies are electronic unless they say otherwise. The slab is Ru36Si36, 10.4 Å thick with its lowest 24 atoms held, in a cell of 0.73 nm² by 23.9 Å. Its k-mesh is 3×3 for structures and 4×4 shifted for energies, which are extrapolated from a Gaussian smearing of 0.2 eV, and have a dipole correction. The slab's runs have no spin, and each state was tested for a magnet from one start in rev-vdW-DF2. Against rev-vdW-DF2's, lengths are +0.6% in RPBE, +0.3% in BEEF-vdW, -0.6% in r²SCAN+rVV10. The guest is counted from solid Ge, and the atom that it replaces from solid Ru, which needn't be in equilibrium with this compound.", "search": "One Ru atom was replaced in each of 3 of its planes. At each site, PET-MAD relaxed 32 starts up to 1.5 Å off the site, and DFT the lowest one or two that stayed within 2.4 Å of it and left the other atoms on theirs. Any structure in which whole planes of the film had slid was set aside, even if lower, since these values are for the unfaulted film. The guest may be lower between the atoms, on top of the face, or where a neighbour has filled the site, none of which is sought here, and nor is any barrier.", "known_errors": ["Our check against measurements, mostly quoted ones, had only lone atoms in pure metals, with no halogen and only two on a lattice site. It added the interstitials' zero-point energies. For the deepest H's energy against the enthalpy of solution in the bulk, in 14 cases (H), rev-vdW-DF2 was off by a mean 0.11 eV (24% of their mean size), and by 21% in the changes between them, which met our mark. The first figure is 42% in RPBE, 52% in BEEF-vdW and 23% in r²SCAN+rVV10. For the face's state against the deepest, beside the enthalpy of segregation, in 15 cases (C, S, Si and H), rev-vdW-DF2 was off by a mean 0.29 eV (23% of their mean size), and by 56% in the changes between them, which missed our mark. The first figure is 25% in RPBE, 25% in BEEF-vdW and 30% in r²SCAN+rVV10. Those on a lattice site were off by 0.70 eV (50%) and 0.75 eV (79%), against measurements that we had marked beforehand as weak.", "In random samples, the differences between a case's states and tops moved by a mean 0.01 eV (1% of their mean size) and at most 0.10 eV, in 174 cases, with two more k-points each way in rev-vdW-DF2. Lone atoms' formation energies then moved by a mean 0.01 eV (1% of their mean size) and at most 0.14 eV, in 171 cases. The Bader charges' grid wasn't tested.", "Our DFT code, a second code with its own datasets, differed on the energies between states and tops by a mean 0.02 eV (1% of their mean size) and at most 0.14 eV, in 122 cases, and in r²SCAN+rVV10 by a mean 0.02 eV (1% of their mean size) and at most 0.15 eV, in 122 cases. It didn't repeat the formation energies.", "On lattice sites, a larger slab moved those differences in rev-vdW-DF2 by a mean 0.11 eV (13% of their mean size) and at most 0.53 eV, in 18 cases, and the formation energies by a mean 0.09 eV (5% of their mean size) and at most 0.59 eV, in 20 cases.", "Between the atoms, a larger slab moved those differences in rev-vdW-DF2 by a mean 0.08 eV (4% of their mean size) and at most 0.37 eV, in 9 cases, and the formation energies by a mean 0.05 eV (4% of their mean size) and at most 0.20 eV, in 9 cases.", "With three times the starts, on the same potential, 1 of 119 states and 1 of 15 tops were new or over 0.05 eV lower."], "sites": [{"site_under_the_outermost_atoms_Å": 0.2, "the_guest_lies": "in the site", "formation_energy_eV": {"rev-vdW-DF2": 1.53, "RPBE": 1.65, "BEEF-vdW": 1.72, "r²SCAN+rVV10": 2.01, "range": "0.48 eV, 28% of their mean size", "signs": "agree"}, "energy_over_that_at_4.2_Å_eV": {"rev-vdW-DF2": -2.49, "RPBE": -2.38, "BEEF-vdW": -2.43, "r²SCAN+rVV10": -2.6, "range": "0.22 eV, 9% of their mean size", "signs": "agree"}, "in_rev-vdW-DF2": {"move_off_the_site_Å": 0.39, "height_over_the_clean_face's_outermost_atoms_Å": 0.19, "nearest_neighbours_Å": {"Si": [2.66, 2.69, 2.72, 2.74, 2.8, 2.86], "Ru": [2.72, 3.02, 3.03, 3.22]}, "bader_charge_e": 0.13, "largest_move_of_a_film_atom_Å": 0.28, "it_and_its_neighbours_Å": "Ge 0.00 0.00 0.19; Si 1.54 2.17 0.02; Si -1.36 -2.31 -0.06; Ru -0.93 2.53 -0.18; Si -2.63 0.69 0.00; Si -0.46 1.29 -2.19; Si 2.63 -0.94 -0.06; Si 0.58 -1.60 -2.11; Ru 1.87 0.49 -2.14; Ru -1.77 -0.79 -2.13; Ru 1.10 -3.00 -0.18"}}, {"site_under_the_outermost_atoms_Å": 2.2, "the_guest_lies": "in the site", "formation_energy_eV": {"rev-vdW-DF2": 3.09, "RPBE": 3.17, "BEEF-vdW": 3.27, "r²SCAN+rVV10": 3.59, "range": "0.50 eV, 15% of their mean size", "signs": "agree"}, "energy_over_that_at_4.2_Å_eV": {"rev-vdW-DF2": -0.92, "RPBE": -0.86, "BEEF-vdW": -0.88, "r²SCAN+rVV10": -1.02, "range": "0.16 eV, 17% of their mean size", "signs": "agree"}, "in_rev-vdW-DF2": {"move_off_the_site_Å": 0.25, "height_over_the_clean_face's_outermost_atoms_Å": -1.96, "nearest_neighbours_Å": {"Ru": [2.55, 2.55, 2.91, 2.92, 3.04, 3.05], "Si": [2.63, 2.64, 2.66, 2.66, 2.74, 2.74, 2.92, 2.92]}, "bader_charge_e": 0.13, "largest_move_of_a_film_atom_Å": 0.48, "it_and_its_neighbours_Å": "Ge 0.00 0.00 -1.96; Ru -1.76 -0.64 -0.23; Ru 1.76 0.64 -0.22; Si 1.48 2.17 -2.11; Si -1.48 -2.17 -2.11; Si 2.55 -0.75 -2.11; Si -2.55 0.75 -2.11; Si 0.50 -1.40 -4.26; Si -0.51 1.40 -4.26; Ru 0.98 -2.73 -2.20; Ru -0.99 2.74 -2.20; Si -0.60 1.67 0.36; Si 0.60 -1.67 0.36; Ru 1.92 0.68 -4.22; Ru -1.92 -0.68 -4.22"}}, {"site_under_the_outermost_atoms_Å": 4.2, "the_guest_lies": "in the site", "formation_energy_eV": {"rev-vdW-DF2": 4.01, "RPBE": 4.03, "BEEF-vdW": 4.16, "r²SCAN+rVV10": 4.61, "range": "0.60 eV, 14% of their mean size", "signs": "agree"}, "in_rev-vdW-DF2": {"move_off_the_site_Å": 0.15, "height_over_the_clean_face's_outermost_atoms_Å": -4.1, "nearest_neighbours_Å": {"Si": [2.62, 2.62, 2.64, 2.64, 2.67, 2.67, 2.7, 2.7], "Ru": [2.73, 2.73, 2.91, 2.91, 3.02, 3.02]}, "bader_charge_e": 0.01, "largest_move_of_a_film_atom_Å": 0.2, "it_and_its_neighbours_Å": "Ge 0.00 0.00 -4.10; Si 1.50 2.15 -4.20; Si -1.50 -2.15 -4.20; Si -2.54 0.72 -4.20; Si 2.54 -0.73 -4.20; Si -0.52 1.46 -1.92; Si 0.52 -1.46 -1.92; Si -0.50 1.41 -6.35; Si 0.50 -1.41 -6.34; Ru -1.88 -0.66 -2.23; Ru 1.88 0.66 -2.23; Ru -0.98 2.74 -4.23; Ru 0.98 -2.74 -4.23; Ru -1.95 -0.69 -6.29; Ru 1.95 0.69 -6.30"}}], "doubts": ["Some of these results are doubtful; see the notes after them."], "notes_on_the_results": {"doubts": ["The state at 2.2 Å isn't the lowest that was found. A structure with one of the film's atoms moved by over 1.5 Å lies 0.38 eV lower, in rev-vdW-DF2 on the structures' mesh, and such structures weren't sought for themselves."]}, "run_times": ["rev-vdW-DF2 single points on a crystal at several volumes in VASP, 3 runs (2 atoms): 370 to 756 s each on 16 vCPUs (AMD EPYC).", "RPBE single points on a crystal at several volumes in VASP, 3 runs (2 atoms): 31 to 45 s each on 16 vCPUs (AMD EPYC).", "BEEF-vdW single points on a crystal at several volumes in VASP, 3 runs (2 atoms): 384 to 431 s each on 16 vCPUs (AMD EPYC).", "r²SCAN+rVV10 single points on a crystal at several volumes in VASP, 3 runs (2 atoms): 89 to 207 s each on 16 vCPUs (AMD EPYC).", "a search with the learned potential PET-MAD, 4 runs (72 atoms): 60 to 84 s each on 16 vCPUs (AMD EPYC).", "rev-vdW-DF2 relaxation of a slab in VASP, with the learned potential PET-MAD choosing the steps, 7 runs (72 atoms): 981 to 2,046 s each on 16 vCPUs (AMD EPYC, Intel Xeon).", "rev-vdW-DF2 single point on a slab in VASP, with Bader's charges by critic2, 5 runs (72 atoms): 556 to 932 s each on 16 vCPUs (AMD EPYC).", "RPBE, BEEF-vdW and r²SCAN+rVV10 single points on a slab in VASP, 4 runs (72 atoms): 2,927 to 4,566 s each on 16 vCPUs (AMD EPYC).", "rev-vdW-DF2 test for spin in VASP, 4 runs (72 atoms): 1,491 to 4,299 s each on 16 vCPUs (AMD EPYC)."]}